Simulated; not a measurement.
{"formula": "Hf2CoIr", "space_group": "Fm-3m", "property": "plasma frequency and Fermi velocity", "method": {"name": "r²SCAN", "program": "The DFT code and BoltzTraP2 26.3.1", "known_error": "In our tests on 28 metals, its plasma frequencies missed the measured ones by 13% in the median and were mostly too high, most of all in the magnets Fe and FeSn, at 1.7 and 2.6 times the measured."}, "notes": ["BoltzTraP2 interpolated the bands from 396 irreducible k-points. The sums over the Fermi surface are at 300 K, without spin–orbit coupling. The plasma frequency is Drude's, unscreened. All electrons are taken to have one mean free path λ, which isn't calculated. Correlations that make electrons heavier are left out.", "These are the figures of the magnetic order that is given, and can change much with that order.", "The remaining notes are on the crystal's structure and ground state.", "r²SCAN can give a metal moments that are too large, or that the real one lacks, and can choose the wrong order."], "caution": "The crystal's structure or ground state is in some doubt; see the notes after the results.", "structure": {"cell": {"a": 6.455}, "sites": [["Hf", "8c", 0.25, 0.25, 0.25], ["Co", "4a", 0, 0, 0], ["Ir", "4b", 0.5, 0.5, 0.5]], "relaxed_in": "r²SCAN", "starting_structure": "a calculated one from the Alexandria database"}, "values": {"plasma_frequency_eV": 3.13, "rms_fermi_velocity_1e5_m_per_s": 4.65, "resistivity_times_mean_free_path_1e-16_ohm_m2": 24.7}, "ground_state": {"method": "r²SCAN", "program": "dft", "energy_above_hull_meV_per_atom": 0, "magnetic_order": "antiferromagnetic", "kind_of_order_is_decided_in_this_method": false}, "notes_on_the_results": {"notes": ["On their own k-mesh, these sums have 0.29 states per eV and atom at the Fermi level.", "The remaining notes are on the crystal's structure and ground state.", "The magnetic order is undecided, since the lowest states are too close to rank with confidence."]}, "run_times": {"this_property": ["r²SCAN single point with band energies, 5 runs (8 atoms, 1,728 k-points, spin-polarised): from 30 s (bands at 58 k-points) to 41 s (bands at 396 k-points) on 16 vCPUs (AMD EPYC), summing to 3.1 min.", "BoltzTraP2, band interpolation and Boltzmann transport, 3 runs (8 atoms, 8 bands): from 4 s (58 irreducible k-points) to 6 s (396 irreducible k-points) on 4 vCPUs (AMD EPYC), summing to 15 s.", "Together these used 51 vCPU-minutes."]}}